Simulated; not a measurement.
{"molecule": "CrF5", "what": "The cross section and rate for the ionisation of chromium pentafluoride by electrons, with its polarisability, in the gas", "formula": "CrF5", "about": "Each species is calculated as one molecule in vacuum, in its lowest form found. Molecules are chosen to fill series, and some have never been made.", "series": ["The ions of MF5, in the gas", "The ions of CrFₙ, in the gas"], "method": {"structure": "The lowest form found of the neutral, a doublet, from starts that the learned potential OrbMol-v2 proposed. It was relaxed in ωB97X-D3(BJ), in PySCF.", "cross_section": "The binary-encounter-Bethe (BEB) model of Kim and Rudd (Phys. Rev. A 50, 3954), a formula with no fitted constant, on the binding and kinetic energies of Hartree–Fock orbitals from PySCF 2.15.1. Those are in def2-TZVP. The level with the largest share (46%) of the orbital that ωB97X-D3(BJ)'s ion lacks is moved to ωB97M-V's vertical ionisation energy, as is any that lies above that, and the others keep Hartree–Fock's energies, which are often too deep. The rates depend strongly on those levels, so they're rougher than the peak. It's the total over all the ions that a collision gives, but leaves out excitation followed by autoionisation. Orbitals of like energies are listed together. Atoms beyond Ne have that basis uncontracted, and SBKJC core potentials, after Huo and Kim (Chem. Phys. Lett. 319, 576). Ionisation from those cores is left out.", "on_G₀W₀'s_levels": "The same sum, on ωB97X-D3(BJ)'s orbitals in that basis, with their binding energies from PySCF's G₀W₀ (density-fitted, by analytic continuation), and with no level moved. Each estimates a band of the photoelectron spectrum, without spin–orbit coupling, though beyond about 20 eV a real band often breaks up into satellites. Levels that DFT puts deeper than 40 eV only keep DFT's energies, and are marked so. A level's make-up is Löwdin's, in the free atoms' orbitals. Each spin has levels of its own, which only roughly stand for the ion's multiplets.", "dipole_and_polarisability": "ωB97M-V without its VV10 term, in PySCF, with all electrons in x2c-TZVPPall and diffuse functions. The polarisability is the electronic part alone, from the dipole in small static fields."}, "checks_against_measurements": ["On 1 measured peak cross section of a transition metal's compound, BEB on Hartree–Fock's levels is off by 0.30 Å² (2.0%), but that is too few to judge. BEB on G₀W₀'s levels is off by 9.7%.", "The rates, and the cross sections away from the peak, aren't checked.", "On 23 measured first photoelectron bands of transition metals' compounds (mostly closed shells), G₀W₀ is off by a mean of 0.25 eV (2.6%) and at most 0.7 eV, which passes the limit of 5% that was set beforehand. Their deeper levels aren't checked.", "On 16 measured polarisabilities (of hydrides, halides, three metallocenes and OsO4), ωB97M-V is off by a mean of 0.31 Å³ (3.6%), which passes the limit of 6% that was set beforehand, as do its trends. It had no case like this one, so this counts as unchecked."], "doubts": ["Some of these results are doubtful; see the notes after them."], "vertical_ionisation_energy_eV": {"ωB97M-V": 13.25, "PBE0-D3(BJ)": 12.98, "CCSD(T)": 12.35}, "Hartree–Fock_orbitals_[binding_eV,kinetic_eV,electrons]": [[17.6, 89.4, 4], [18.0, 90.0, 5], [18.4, 89.2, 1], [19.3, 108.7, 1, "moved to the ionisation energy"], [19.4, 85.0, 3], [19.9, 82.5, 2], [20.5, 84.1, 4], [21.0, 81.8, 2], [21.5, 92.2, 2], [21.7, 80.6, 2], [22.1, 93.4, 3], [22.6, 91.9, 1], [26.3, 152.1, 1], [43.3, 107.5, 4], [44.9, 108.1, 5], [46.0, 108.3, 1], [69.8, 85.4, 2], [71.8, 85.9, 1], [74.5, 86.7, 3], [106.5, 47.1, 1], [109.9, 47.4, 1], [717.4, 1013.5, 10]], "BEB_cross_section_Å²": {"15 eV": 0.0259, "20 eV": 0.297, "30 eV": 2.31, "50 eV": 4.91, "70 eV": 6.19, "100 eV": 6.97, "200 eV": 6.82, "500 eV": 4.75, "1000 eV": 3.09}, "its_peak": {"eV": 133, "Å²": 7.15}, "BEB_rate_coefficient_for_Maxwellian_electrons_m³_per_s": {"kT = 2 eV": {"value": 6.5e-18, "with_the_methods'_highest_and_lowest_ionisation_energies": [6.5e-18, 1.3e-17]}, "kT = 3 eV": {"value": 1.4e-16, "with_the_methods'_highest_and_lowest_ionisation_energies": [1.4e-16, 1.9e-16]}, "kT = 5 eV": {"value": 2.1e-15, "with_the_methods'_highest_and_lowest_ionisation_energies": [2.1e-15, 2.4e-15]}, "kT = 10 eV": {"value": 2.2e-14, "with_the_methods'_highest_and_lowest_ionisation_energies": [2.2e-14, 2.3e-14]}}, "on_G₀W₀'s_levels": {"G₀W₀_levels_[binding_eV,kinetic_eV,electrons,make-up]": [[13.3, 142.8, 1, "62% F 2p, 33% Cr 3d"], [14.9, 93.2, 4, "98% F 2p"], [15.2, 90.9, 4, "99% F 2p"], [15.2, 100.8, 1, "94% F 2p"], [15.5, 89.5, 1, "100% F 2p"], [16.3, 88.4, 2, "100% F 2p"], [17.1, 84.7, 6, "98% F 2p"], [17.7, 83.0, 3, "88% F 2p"], [18.4, 84.3, 2, "72% F 2p, 27% Cr 3d"], [18.4, 98.1, 3, "70% F 2p, 25% Cr 3d"], [18.7, 106.9, 1, "54% Cr 3d, 44% F 2p"], [18.9, 99.4, 3, "68% F 2p, 27% Cr 3d"], [36.5, 109.5, 4, "92% F 2s"], [37.7, 110.2, 4, "92% F 2s"], [38.4, 108.2, 2, "89% F 2s"], [59.6, 83.9, 2, "98% Cr 3p", "DFT's"], [61.4, 84.6, 4, "98% Cr 3p", "DFT's"], [90.9, 46.2, 2, "98% Cr 3s", "DFT's"], [675.4, 1012.9, 10, "100% F 1s", "DFT's"]], "BEB_cross_section_Å²": {"15 eV": 0.0222, "20 eV": 1.11, "30 eV": 3.86, "50 eV": 6.91, "70 eV": 8.31, "100 eV": 9.07, "200 eV": 8.58, "500 eV": 5.84, "1000 eV": 3.77}, "its_peak": {"eV": 121, "Å²": 9.17}, "BEB_rate_coefficient_for_Maxwellian_electrons_m³_per_s": {"kT = 2 eV": 2e-17, "kT = 3 eV": 3.6e-16, "kT = 5 eV": 4.4e-15, "kT = 10 eV": 3.6e-14}, "agreement": "Its first level, at 13.34 eV, is 1% above ωB97M-V's vertical ionisation energy. Its peak is 28% above that on Hartree–Fock's levels, and its rate at kT = 3 eV is 160% above theirs."}, "in_ωB97M-V": {"dipole_moment_D": 0.54, "mean_polarisability_Å³": 6.43}, "atoms_in_ωB97X-D3(BJ)_Å": "Cr 0.000 0.000 0.000; F -0.799 -0.666 1.323; F -1.534 0.280 -0.757; F 0.399 -1.047 -1.254; F 1.513 -0.373 0.759; F 0.375 1.620 -0.055", "notes_on_the_results": {"doubts": ["ωB97M-V is 0.90 eV from CCSD(T) for the vertical ionisation energy, so the main value is unsure.", "CCSD(T) is unsure, since its triples move it by 2.00 eV for the vertical ionisation energy."]}, "run_times": ["ωB97X-D3(BJ) relaxations of a neutral species, with its vibrations, and its single points in four functionals and with spin–orbit coupling, and its ions at that structure, its Hartree–Fock orbitals and its dipole in small fields, in PySCF (6 atoms): 1,559 s on 4 vCPUs (AMD EPYC).", "ωB97X-D3(BJ) single points of a neutral and its cation, with the neutral's Hartree–Fock orbitals and G0W0 levels, in PySCF (6 atoms): 149 s on 4 vCPUs (Intel Xeon)."]}